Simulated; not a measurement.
{"fragment": "Al(iPr-amd)(CH3)2", "formula": "AlC10H23N2", "abbreviations": {"iPr-amd": "N,N'-diisopropylacetamidinate, C8H17N2"}, "face": "Ni₂Al₃(10-11)", "about": "Part of a network of reactions for the thermal atomic layer deposition of Ni2Al3 on itself. The slab was cut from the crystal at rev-vdW-DF2's lattice (a = 4.023, c = 4.895 Å), and is 8.5 Å thick, with its lowest 56% of atoms held and Al outermost. In rev-vdW-DF2 it had the lowest surface energy of 27 endings of 9 low-index faces that aren't polar, each in its smallest cell, at chemical potentials midway between those of the film's equilibria with its two neighbouring solids. In rev-vdW-DF2's tests of this slab with Cl, CO and an adatom, a finer k-mesh than the energies' moved an energy of adsorption by up to 0.01 eV (0.9%), a wider cell (where the site was the same) by 0.01 eV (0.9%), and more held layers by 0.04 eV (2.9%), where the percentages are of those energies' mean size.", "method": "Plane-wave PAW DFT. rev-vdW-DF2 made the structures and vibrations, from starts that learned potentials proposed, and r²SCAN+rVV10, optB88-vdW and RPBE are single points on those structures. optB88-vdW is close kin to rev-vdW-DF2, so their agreement shows little, and RPBE has no dispersion, so it binds large fragments too weakly. A star marks what is adsorbed. Each fragment is alone in its cell on a clean face, where a film that grows is crowded and rough. Energies are electronic, with no zero-point energy unless they say so. The slab is Al96Ni48, with its lowest 80 atoms held, in a cell of 1.93 nm² by 27.5 Å, with a dipole correction. Its k-mesh is 2×2 shifted for structures and 3×3 for energies, which are extrapolated from a Gaussian smearing of 0.2 eV. Each energy had a search for lower electronic states. rev-vdW-DF2's also tested for a magnet, and the other methods have spin only where it found one. Free molecules and solids were relaxed in rev-vdW-DF2 too, in cells and meshes of their own, and each method has one cutoff for them and the slab. Atoms count as bonded within 1.22 times the sum of their covalent radii plus 0.1 Å, and hollows of different stacking aren't told apart. Wavenumbers are with the slab held still, so by the reduced mass the stretch of a bond to one of its atoms is too low, by up to about half where that atom is much the lighter.", "search": "The learned potential PET-MAD relaxed 112 starts, which were made by docking it at random sites. It then tried 96 changes to the lowest. Another learned potential relaxed 144 more starts. DFT relaxed 4 of the proposed structures.", "known_errors": ["Against 9 binding energies of H, O and small molecules on Ru, Rh and Ir, derived from measurements, the mean absolute error was 0.33 eV (29% of the mean size) in rev-vdW-DF2, 0.49 (43%) in r²SCAN+rVV10, 0.33 (29%) in optB88-vdW and 0.29 (25%) in RPBE. In rev-vdW-DF2, all of them were too strong. RPBE's error is mostly that of NH₃ and two alkanes, which it binds too weakly or not at all. In rev-vdW-DF2, 7 differences between them of over 0.2 eV (0.61 on average) were 25% off, and 100% had the right sign. So rev-vdW-DF2 missed our pass mark (0.2 eV and 25%, with differences under 50% off and 85% right in sign). Trends between faces are barely tested. No measured case had a halogen, a precursor or a large ligand, or was on Mo or a compound.", "In all 26 whole reactions that were checked against tabulated enthalpies (of metal halides, carbonyls and RuO₄), all four methods put the way from the gaseous precursor to the film too far uphill, by a mean 1.6 to 1.9 eV a molecule (47% to 57% of the mean size). Their spread doesn't show this error, and how it's shared among the steps is unknown.", "A random 75 early fragments were searched again, about three times as hard and from another seed. In rev-vdW-DF2 that found a state over 0.1 eV lower (3% of a mean formation energy) in 6 of them, by at most 0.8 eV. The larger ones among them had had about 50 to 65 starts on PET-MAD, where later ones have 112."], "first_starts_that_became_something_else_on_PET-MAD": {"Al(iPr-amd)(CH3)* + CH3*": 29}, "adsorption_energy_eV": {"reaction": "Al(iPr-amd)(CH3)2(g) → Al(iPr-amd)(CH3)2*", "rev-vdW-DF2": -1.73, "r²SCAN+rVV10": -1.86, "optB88-vdW": -1.89, "RPBE": 0.59, "range": "2.48 eV, 163% of their mean size (0.16 eV without RPBE)", "signs": "differ, but only by RPBE's"}, "formation_energy_eV": {"reaction": "Al(solid) + 10 CH4(g) + 2 NH3(g) → Al(iPr-amd)(CH3)2* + 11.5 H2(g)", "rev-vdW-DF2": 4.95, "r²SCAN+rVV10": 5.79, "optB88-vdW": 4.47, "RPBE": 9.2, "range": "4.73 eV, 78% of their mean size (1.32 eV without RPBE)", "signs": "agree"}, "desorption": {"about": "Whole, by detailed balance with an ideal gas, assuming that every collision sticks with no barrier, on 15 sites a nm². It may react sooner. The adsorbate's atoms vibrate harmonically on a rigid slab, with imaginary modes and those under 50 cm⁻¹ raised to that, which understates the entropy of what is loosely bound.", "°C": [200, 300, 400], "rev-vdW-DF2_zero_point_change_on_adsorbing_eV": -0.01, "free_energy_of_adsorption_at_10_Pa_eV": {"rev-vdW-DF2": [-0.01, 0.36, 0.72], "r²SCAN+rVV10": [-0.14, 0.22, 0.58], "optB88-vdW": [-0.17, 0.19, 0.55]}, "log10_rate_constant_per_s": {"rev-vdW-DF2": [3.7, 6.8, 9.0], "r²SCAN+rVV10": [2.2, 5.6, 8.0], "optB88-vdW": [2.0, 5.4, 7.8], "range": [1.7, 1.4, 1.2]}, "unbound_at_this_structure_or_too_weakly_bound_for_a_rate_in": ["RPBE"]}, "in_rev-vdW-DF2": {"bonded": "C to 1 Al; N to 1 Al (×2)", "bonds_to_the_slab_Å": {"C14–Al(s)": [2.07], "N15–Al(s)": [2.04], "N26–Al(s)": [2.04]}, "own_bonds_Å": {"Al1–C2": 2.0, "Al1–C6": 2.0, "Al1–C14": 2.47, "C10–C14": 1.52, "Al1–N15": 1.98, "C14–N15": 1.58, "N15–C16": 1.51, "C16–C18": 1.53, "C16–C22": 1.53, "Al1–N26": 1.98, "C14–N26": 1.58, "N26–C27": 1.51, "C27–C29": 1.53, "C27–C33": 1.53}, "bader_charge_e": -1.74, "bader_charges_e": {"Al1": 2.32, "C2": -0.72, "C6": -0.66, "C10": 0.02, "C14": -0.14, "N15": -1.43, "C16": 0.3, "C18": 0.01, "C22": -0.0, "N26": -1.43, "C27": 0.3, "C29": 0.01, "C33": -0.0}, "work_function_eV": {"clean": 3.88, "with_it": 3.54}, "largest_move_of_a_slab_atom_Å": 0.45, "wavenumbers_cm-1": "39 71 76 85 103 113 132 145 148 157 159 185 191 195 217 229 233 236 240 249 266 274 290 307 316 329 347 398 426 441 453 521 535 567 587 593 609 633 655 683 688 697 739 811 835 902 905 906 911 922 930 1013 1029 1063 1078 1085 1114 1130 1150 1152 1155 1201 1294 1297 1324 1327 1328 1329 1356 1363 1365 1377 1385 1406 1409 1414 1418 1423 1426 1430 1438 1441 1441 1448 1452 2864 2867 2889 2917 2923 2923 2937 2956 2962 2962 2964 2973 2974 2975 2992 2992 2993 3004 3008 3009 3012 3020 3025", "poses_and_their_eV_above_it_on_the_structures_mesh": [["C to 1 Al; N to 1 Al (×2)", 0.0], ["C to 1 Al; N to 1 Al (×2)", 0.15], ["Al to 2 Al; N to 1 Al (×2)", 0.46]], "structure_Å": "Al1 0.00 0.00 3.10; C2 1.64 -1.12 2.94; H3 2.50 -0.66 2.43; H4 1.48 -2.12 2.50; H5 1.95 -1.29 3.99; C6 -0.26 0.17 5.08; H7 -0.34 -0.83 5.53; H8 0.65 0.62 5.53; H9 -1.11 0.75 5.47; C10 -2.78 1.88 3.13; H11 -2.49 1.69 4.18; H12 -3.81 1.53 2.99; H13 -2.83 2.97 2.99; C14 -1.87 1.26 2.08; N15 -0.37 1.74 2.22; C16 -0.03 2.79 3.25; H17 -0.56 2.53 4.18; C18 1.47 2.73 3.54; H19 1.72 3.41 4.37; H20 2.06 3.05 2.66; H21 1.82 1.73 3.82; C22 -0.40 4.23 2.90; H23 -1.43 4.35 2.55; H24 -0.26 4.88 3.78; H25 0.29 4.62 2.12; N26 -1.75 -0.30 2.22; C27 -2.60 -1.01 3.25; H28 -2.56 -0.42 4.18; C29 -2.00 -2.38 3.54; H30 -2.08 -3.04 2.66; H31 -0.94 -2.33 3.83; H32 -2.54 -2.86 4.37; C33 -4.08 -1.19 2.90; H34 -4.63 -1.55 3.78; H35 -4.19 -1.98 2.12; H36 -4.57 -0.28 2.54; Al(s) -2.52 1.70 0.17; Al(s) 0.30 2.06 0.32; Al(s) -1.79 -1.05 0.32"}, "doubts": ["Some of these results are doubtful; see the notes after them."], "notes_on_the_results": {"doubts": ["In DFT 1 of its 4 starts didn't stay whole, and the lowest of those became Al(CH3)2* + iPr-amd*, so this minimum may be a high and short-lived one, whose energy is no guide to how strongly the face binds it."]}, "run_times": ["a search for a fragment's poses with the learned potential PET-MAD (180 atoms): 1,516 s on 16 vCPUs (Intel Xeon).", "relaxations with a learned potential, and not DFT (180 atoms): 53 s on one shared H100.", "rev-vdW-DF2 relaxation of a slab, 5 runs (144 to 180 atoms): 128 to 2,065 s each on 16 vCPUs (AMD EPYC, Intel Xeon).", "rev-vdW-DF2 single point on a slab, with a search for lower electronic states, 2 runs (144 atoms): 99 to 707 s each on 16 vCPUs (AMD EPYC, Intel Xeon).", "r²SCAN+rVV10 single point on a slab, with a search for lower electronic states, 2 runs (144 to 180 atoms): 380 to 696 s each on 16 vCPUs (Intel Xeon).", "optB88-vdW single point on a slab, with a search for lower electronic states, 2 runs (144 to 180 atoms): 102 to 455 s each on 16 vCPUs (AMD EPYC, Intel Xeon).", "RPBE single point on a slab, with a search for lower electronic states, 2 runs (144 to 180 atoms): 76 to 156 s each on 16 vCPUs (AMD EPYC, Intel Xeon).", "a run of the DFT code that needed more memory (180 atoms): 425 s on 16 vCPUs (AMD EPYC).", "rev-vdW-DF2 single point on a slab, with a search for lower electronic states (180 atoms): 303 s on 32 vCPUs (AMD EPYC).", "rev-vdW-DF2 force constants of an adsorbate by finite differences in the DFT code, 6 runs (180 atoms): 1,317 to 1,805 s each on 16 vCPUs (AMD EPYC, Intel Xeon)."]}